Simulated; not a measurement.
{"property": "binding of a point defect to a dislocation", "host": "GaAs", "host_structure": "zinc-blende", "dislocation": "perfect 60° dislocation", "burgers_vector": "1/2⟨110⟩, 4.01 Å long", "line": "⟨110⟩", "glide_plane": "{111}", "core": "As core", "form": "glide set, with a 5/7 ring and a single period (rings as seen along the line)", "defect": "P in place of As", "series": ["Substitutes for As, and its vacancy, at the perfect 60° dislocation (As core) in GaAs, by defect", "P in place of As at the dislocations of GaAs, by dislocation"], "definition": "The defect's energy in the perfect crystal less that at its best place found at the core, each over the same cell without it, so that a positive value means attraction. The defect is defined by the atoms added and removed, and may take any shape. The main value has the Fermi level at the middle of each method's own gap, and on each side the charge that HSE06 makes stable there, among those found. The cores' own bands keep their filling.", "cell": "A periodic cell of 576 atoms, 16.0 Å long along the line, has two straight dislocations of opposite sign. Each lies 20 Å from the nearest other, and the cell was strained to cancel its mean stress, except along the line. They were begun undissociated, and the cell is too small for widely split partials. The two cores are chemically unlike, and can carry opposite charges, which shifts each one's electrostatic potential. One dislocation takes the defect.", "method": "Plane-wave PAW DFT in our DFT code, at 0 K, with no vibrations or spin–orbit coupling. Every run has a cutoff of 330 eV (the middle of its fade, and below the program's default for many elements), with our DFT code's larger frozen core for As, and Gaussian smearing of 0.01 eV. r²SCAN relaxed the structures, at its own lattice. The values in HSE06 and a dielectric-dependent r²SCAN hybrid (8.6% exact exchange, which is 1/ε∞ in r²SCAN) are single points on those. Each supercell's energy follows our DFT code's search for lower electronic states, magnetic ones included. The reference is a perfect supercell of 576 atoms with the same length along the line. Forces are under 0.02 eV/Å, at the k-point (¼, ¼, ¼). Charged cells have Kumagai and Oba's correction, with r²SCAN's static permittivity (a mean of 13.7), and the two cells are aligned by the potential at the atoms farthest from the cores. A charge counts only where our own test finds its carriers bound to the defect, and not spread through the cell or along a core. A carrier that only a hybrid's own relaxation would trap is missed.", "search": "At the core the learned potential PET-MAD made 57 relaxations, from unlike sites and from random leaps. At each charge of the main search another learned potential relaxed 37 starts. DFT relaxed 17 structures: the lowest of those and some sites picked for their strain or bonding, and at other charges its own lowest and some with a bond opened. The perfect crystal was searched likewise, with 3 in DFT.", "known_errors": "This kind of calculation missed its small check against measurements. In Si, r²SCAN binds neutral O 44% and neutral B 90% more strongly than measured, and neutral Au 53% more weakly, though measurements average over sites. A weaker check of sites, mostly against images of nitride alloys, passed with 9 of 10: in eight cases in GaN, AlN and diamond (four from one experiment) r²SCAN puts the solute on the observed side of the core, as its size alone would, and in GaN it picks the dislocation that gathers more Al, but not the one that gathers more Mg. Binding energies in other hosts, and the charge levels, are unchecked. In 15 repeats, a cell with 1.8 times the atoms changed r²SCAN's binding by 0.025 eV (3%) on average, and by up to 0.08 eV (20%) for a charged dopant in GaAs. In 5, a longer line changed it by 0.016 eV (1%) on average. In 29 random cases, two searches from different seeds, one twice as wide and neither with exchanges of atoms, gave main values within 0.05 eV in 25. For a vacancy and an interstitial in SiC they differed by 0.6 and 0.7 eV (19 and 66%). In 6 cases the energy at some charge differed by over 0.1 eV, so the other charges and the levels are less sure. On 67 bindings in 14 semiconductors, r²SCAN in VASP differed by 0.024 eV (2%) on average, and at most by 0.18 eV (43%), for Cu in InP. That leaves out five in which VASP ended in another spin state, and those in which it gave no value. In 58 tests of r²SCAN, PBEsol and RPBE on small cells, these settings gave forces within 0.5% of those at 600 eV with the default cores.", "charge": {"at_the_core": 0, "in_the_perfect_crystal": 0}, "binding_energy_eV": {"r²SCAN": 0.19, "HSE06": 0.19, "dielectric-dependent r²SCAN hybrid": 0.19}, "agreement": "All find attraction. They span 0.00 eV, or 0% of their mean size.", "second_code": {"about": "r²SCAN single points on the same structures and k-points, in VASP at 520 eV with its own PAW files and from the same starting moments, with the charge 0 on both sides.", "binding_eV": {"VASP": 0.21, "our DFT code": 0.19}}, "by_charge": {"+2": {"r²SCAN at the core": "leaves holes in a band", "r²SCAN in the perfect crystal": "leaves holes in a band"}, "0": {"r²SCAN at the core": "4 Ga at 2.31–2.38 Å, 0.0 μB", "r²SCAN in the perfect crystal": "4 Ga at 2.39 Å, 0.0 μB", "binding_eV": {"r²SCAN": 0.19, "HSE06": 0.19}}, "−2": {"r²SCAN at the core": "leaves electrons in a band", "r²SCAN in the perfect crystal": "leaves electrons in a band"}}, "charge_levels": {"about": "Transitions between the charges that count, in eV above the perfect crystal's valence edge, so with no shallow, hydrogen-like ones. HSE06 has only the charges that r²SCAN makes stable in or near its gap, at the core or in the crystal. The core's are given only within the window in which the clean core stays neutral, as judged by the clean array's bands and by opening or forming a bond to trap two carriers, with like trials of one. Here it's narrowed by a deeper trap, which separate runs found by relaxing a guest's charged form without the guest.", "r²SCAN": {"crystal's_gap": 0.96, "in_the_perfect_crystal": "none found", "window": [0.16, 0.72], "at_the_core": "none found", "binding_eV_with_the_Fermi_level_at_the_window's_ends": [0.19, 0.19]}, "HSE06": {"crystal's_gap": 1.36, "in_the_perfect_crystal": "none found", "window": [0.39, 1.08], "at_the_core": "none found", "binding_eV_with_the_Fermi_level_at_the_window's_ends": [0.19, 0.19]}}, "by_place": {"about": "r²SCAN's binding at each unlike place that it relaxed, with the charge 0 there and in the perfect crystal.", "columns": ["x from the core's middle (Å)", "y", "the clean site's volume (% over the crystal's)", "nearest atoms", "binding (eV)"], "rows": [[-1.1, -3.7, -7.4, "4 Ga at 2.31–2.38 Å", 0.19], [2.2, -3.5, -5.5, "4 Ga at 2.32–2.38 Å", 0.12], [-4.4, -3.5, -5.2, "4 Ga at 2.33–2.37 Å", 0.12], [-1.5, -0.4, -3.2, "3 Ga + 1 As at 2.35–2.39 Å", 0.04], [10.1, 9.8, 0.2, "4 Ga at 2.38–2.39 Å", -0.01, "between the dislocations"], [0.6, -0.4, 8.7, "2 Ga + 1 As at 2.32–2.35 Å", -0.1], [-1.8, 3.1, 9.4, "4 Ga at 2.41–2.58 Å", -0.18]]}, "structures_in_r²SCAN": {"about": "Of the main states. Atoms are given in Å from the guest, with z along the line, and at the core y normal to {111}. The crystal's nearest neighbours are 2.45 Å apart. A Löwdin charge depends on its basis, and suits only a comparison of the two places.", "clean_core": {"period_ang": 4.01, "in_8.02_ang_of_line": {"rings_of_3_4_5_or_7_atoms": {"5": 2, "7": 6}, "atoms_without_their_four_usual_neighbours": {"As bonded to 1 As and 2 Ga": 2, "As bonded to 1 As and 3 Ga": 2}}, "shortest_and_longest_bonds_ang": {"Ga–As": [2.38, 2.63], "As–As": [2.46, 2.46]}, "least_and_greatest_bond_angle_deg": [83, 137]}, "at_the_core": {"ang_from_the_core's_middle": 3.8, "side": "the extra half-plane's (compressed)", "clean_site's_Voronoi_volume_percent_over_the_crystal's": -7.4, "clean_site's_neighbours": {"Ga": 4}, "electron's_potential_energy_at_the_clean_site_over_the_far_atoms'_eV": 0.36, "nearest_atoms": "4 Ga at 2.31–2.38 Å", "ang_off_its_site": 0.02, "host_atoms_that_moved_over_0.3_bonds": 0, "Lowdin_charge_e": -0.07, "moment_added_to_the_cell_muB": 0.0, "atoms": ["P 0.00 0.00 0.00", "Ga -1.00 0.86 -1.90", "Ga 0.00 -2.31 -0.10", "Ga 2.12 0.93 -0.30", "Ga -0.98 0.85 2.00", "As -0.43 3.24 -1.64", "As 3.26 0.12 1.67", "As 1.65 3.32 -0.34", "As -3.31 0.20 -1.87", "As 1.13 -3.13 1.86", "As -2.30 -3.05 0.00", "As -3.29 0.20 2.11", "As 1.13 -3.13 -2.13", "As -0.01 -0.01 -3.98", "As -0.01 -0.01 4.00", "As 3.26 0.13 -2.32", "As -0.42 3.23 2.35", "Ga 2.17 0.96 3.70"]}, "in_the_perfect_crystal": {"nearest_atoms": "4 Ga at 2.39 Å", "ang_off_its_site": 0.0, "host_atoms_that_moved_over_0.3_bonds": 0, "Lowdin_charge_e": -0.07, "moment_added_to_the_cell_muB": 0.0, "relaxation_volume_from_the_cell's_pressure_ang3": -5.4, "atoms": ["P 0.00 0.00 0.00", "Ga 0.00 -2.39 0.00", "Ga 2.25 0.80 0.00", "Ga -1.12 0.79 -1.95", "Ga -1.13 0.80 1.95", "As -1.15 3.26 -1.99", "As -1.15 3.26 1.99", "As -3.45 0.00 -1.99", "As 1.15 -3.26 1.99", "As 2.30 3.26 0.00", "As 3.45 0.00 1.99", "As -3.45 0.00 1.99", "As 1.15 -3.26 -1.99", "As -2.30 -3.26 0.00", "As 3.45 0.00 -1.99", "As 0.00 0.00 3.99", "As 0.00 0.00 -3.99"]}}, "run_times": ["r²SCAN relaxation of the host alone in the dipole's cell, with a search for lower electronic states, in our DFT code (576 atoms): 45 s on one H200.", "a search of a defect's sites and shapes, with the learned potential PET-MAD, 2 runs (576 atoms): 242 to 249 s each on 16 vCPUs (AMD EPYC).", "r²SCAN relaxation of the defect in the dipole's cell, with a search for lower electronic states, in our DFT code, 17 runs (576 atoms): 48 to 84 s each on one H100.", "relaxations with a learned potential, and not DFT, 6 runs (576 atoms): 3 to 5 s each on one shared H100.", "HSE06 single point of the defect in the dipole's cell, with a search for lower electronic states, in our DFT code (576 atoms): 101 s on one H100.", "HSE06 single point of the host alone in the dipole's cell, with a search for lower electronic states, in our DFT code (576 atoms): 92 s on one H200.", "r²SCAN relaxation of carriers that the clean core traps, in the dipole's cell, with a search for lower electronic states, in our DFT code (576 atoms): 54 s on one H200.", "r²SCAN relaxation of carriers that the clean core traps, in the dipole's cell, with a search for lower electronic states, in our DFT code, 7 runs (576 atoms): 51 to 119 s each on one H100.", "dielectric-dependent r²SCAN hybrid single point of the defect in the dipole's cell, with a search for lower electronic states, in our DFT code (576 atoms): 129 s on one H100.", "dielectric-dependent r²SCAN hybrid single point of the host alone in the dipole's cell, with a search for lower electronic states, in our DFT code (576 atoms): 111 s on one H200.", "r²SCAN relaxation of the host alone in the perfect supercell, with a search for lower electronic states, in our DFT code (576 atoms): 41 s on one H100.", "r²SCAN relaxation of the defect in the perfect supercell, with a search for lower electronic states, in our DFT code, 3 runs (576 atoms): 44 to 58 s each on one H100.", "HSE06 single point of the defect in the perfect supercell, with a search for lower electronic states, in our DFT code (576 atoms): 99 s on one H100.", "HSE06 single point of the host alone in the perfect supercell, with a search for lower electronic states, in our DFT code (576 atoms): 87 s on one H200.", "dielectric-dependent r²SCAN hybrid single point of the defect in the perfect supercell, with a search for lower electronic states, in our DFT code (576 atoms): 128 s on one H100.", "dielectric-dependent r²SCAN hybrid single point of the host alone in the perfect supercell, with a search for lower electronic states, in our DFT code (576 atoms): 114 s on one H200."]}